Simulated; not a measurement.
{"formula": "HgCd3Se4", "space_group": "P-43m", "property": "relaxed structure and formation energy", "method": {"name": "r²SCAN+rVV10", "program": "dft", "known_error": "On compounds with a large volume per atom in our tests, it missed measured formation enthalpies by 0.06 eV per atom and volumes by 1.7% on average. Its competing phases and elements may have used one too. Put on one zero, their energies agreed within 0.13 meV per atom in nine of ten, but about one magnetic run in fifty ended in another state."}, "notes": ["A learned potential took the relaxation's first steps, and DFT finished it. No distortion of lower symmetry was looked for, except any that an order of spins or orbitals brings, so the crystal may be unstable against one.", "The values with spin–orbit coupling rest on a further run, with no atom moved. All the others leave it out.", "The hull is built from a list of measured and predicted phases of these elements, in the same method. Most of those were relaxed by a learned potential and then loosely by DFT, which in a few left the potential's cell as it was.", "The formation energy is relative to solid Hg, hcp Cd and trigonal Se.", "Our list of phases has no other structure of this formula, so none was compared.", "Without spin–orbit coupling, a narrow gap in r²SCAN+rVV10 of a compound of Sb, Te, Hg or Tl can be too wide as well as too narrow.", "With spin–orbit coupling a gap in r²SCAN+rVV10 is usually too narrow, so it needn't be nearer the real one than the gap without."], "caution": "Some of these results are doubtful; see the notes after them.", "structure": {"cell": {"a": 6.112}, "sites": [["Hg", "1a", 0, 0, 0], ["Cd", "3c", 0, 0.5, 0.5], ["Se", "4e", 0.2516, 0.2516, 0.2516]], "relaxed_in": "r²SCAN+rVV10", "before_relaxation": {"source": "a calculated one from the Alexandria database", "space_group": "P-43m", "cell": {"a": 6.213}, "sites": [["Hg", "1a", 0, 0, 0], ["Cd", "3c", 0, 0.5, 0.5], ["Se", "4e", 0.2518, 0.2518, 0.2518]]}}, "values": {"formation_energy_eV_per_atom": -0.599, "energy_above_hull_meV_per_atom": 9, "cohesive_energy_eV_per_atom": 2.54, "band_gap_eV": 0.56, "gap_is_direct": true, "least_direct_gap_eV": 0.56, "density_g_per_cm3": 6.21, "volume_Å3_per_atom": 28.54, "magnetic_order": "none", "formation_energy_with_spin_orbit_eV_per_atom": -0.6, "band_gap_with_spin_orbit_eV": 0.45, "least_direct_gap_with_spin_orbit_eV": 0.45, "dimensions_of_bonding": 3, "is_polar": false, "nearest_neighbours_Å": {"Cd–Se": 2.64, "Hg–Se": 2.66}, "neighbours": {"Hg": "4 Se at 2.66 Å [HgSe₄ tetrahedron]", "Cd": "4 Se at 2.64 Å [CdSe₄ tetrahedron]", "Se": "3 Cd at 2.64 Å and 1 Hg at 2.66 Å"}, "lowest_mixture_of_other_formulas": [{"formula": "CdSe", "space_group": "P6_3mc", "share_of_atoms": 0.75, "formation_energy_eV_per_atom": -0.726, "structure_is_from": "the Materials Project"}, {"formula": "HgSe", "space_group": "P3_221", "share_of_atoms": 0.25, "formation_energy_eV_per_atom": -0.254, "structure_is_from": "the Materials Project"}], "energy_above_that_mixture_meV_per_atom": 9}, "notes_on_the_results": {"notes": ["With a gap as narrow as this crystal's, r²SCAN+rVV10 can put the wrong valley lowest, as it does in Ge.", "Through its 4 Se, Hg shares corners with 12 Cd. Through its 4 Se, Cd shares corners with 4 Hg and 8 Cd (Cd–Se–Cd 110°).", "The HgSe in the mixture lies 24 meV per atom below its usual form, which is in space group F-43m (COD 9000047).", "The relaxed crystal is itself among the listed phases, one built by analogy.", "No moments survive from a start with parallel spins.", "The band gap is direct, at Γ."]}, "run_times": {"relaxation_and_ground_state": ["The learned potential PET-MAD, first guess at the structure, which DFT may not use (8 atoms): 12 s on 4 vCPUs (AMD EPYC).", "r²SCAN+rVV10 single point, 3 runs (8 atoms): from 6 s (256 k-points) to 11 s (54 k-points, spin-polarised) on 4 vCPUs, summing to 27 s.", "r²SCAN+rVV10 relaxation (8 atoms, 5×5×5 k-mesh, 5 steps): 12 s on 4 vCPUs (Intel Xeon 6975P-C).", "r²SCAN+rVV10 single point with band energies, 2 runs (8 atoms, 5×5×5 k-mesh): 7 s (bands at 2 k-points) and 16 s (bands at 36 k-points) on 4 vCPUs (Intel Xeon 6975P-C).", "r²SCAN+rVV10+SOC single point with band energies (8 atoms, 54 k-points, bands at 7 k-points): 23 s on 4 vCPUs (Intel Xeon 6975P-C).", "r²SCAN+rVV10+SOC single point with band energies (8 atoms, 54 k-points, with a search for the band edges over many further k-points): 3 s on one H100 GPU.", "Together these used 6.5 vCPU-minutes and 3 s of an H100."]}}